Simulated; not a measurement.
{"formula": "WMoO6", "space_group": "Amm2", "property": "surface energy and band edges", "of": {"face": "(1 1 0)", "termination": "half a plane of O, with WMo at 1.09 Å beneath it as cut"}, "method": {"name": "r²SCAN on a slab", "program": "dft"}, "notes": ["The cut leaves half of one plane on each side, and a face that ends in a whole plane can have very different values.", "The cut breaks 7.8 W–O (1.89 to 2.16 Å) and 3.9 Mo–O (2.21 Å) bonds per nm², for the two new faces together.", "The slab is bare and stoichiometric. A learned potential (PET-OMat) chose its cut and starting positions, from which r²SCAN relaxed it.", "The values leave out spin–orbit coupling.", "The remaining notes are on the crystal's structure and ground state.", "The gap in r²SCAN is typically 20 to 30% too narrow, by our tests."], "caution": "Some of these results are doubtful; see the notes after them.", "structure": {"cell": {"a": 7.364, "b": 5.512, "c": 5.559}, "sites": [["W", "2a", 0, 0, 0], ["Mo", "2b", 0.5, 0, 0.1482], ["O", "4c", 0.2509, 0, 0.0693], ["O", "4d", 0, 0.2455, 0.7965], ["O", "4e", 0.5, 0.2443, 0.3425]], "relaxed_in": "r²SCAN", "starting_structure": "a calculated one from the Materials Project", "slab": {"atoms": 40, "thickness_A": 11.0, "surface_cell": {"a": 5.56, "b": 9.2, "gamma": 90.0}}}, "values": {"surface_energy_J_per_m2": null, "ionisation_energy_eV": null, "electron_affinity_eV": null}, "ground_state": {"method": "r²SCAN", "program": "dft", "energy_above_hull_meV_per_atom": 7, "magnetic_order": "none"}, "notes_on_the_results": {"notes": ["More than 3.5 Å below the face, neighbouring atoms move 0.5 Å against each other as the slab relaxes, so it may no longer be a piece of this crystal. So its figures are unreliable, and none is given as a value."], "on_the_method": {"known_error": "None applies, since it gives no value."}}, "run_times": {"this_property": ["The learned potential PET-OMat, first guess at the structure, which DFT may not use (8 atoms): 8 s on 4 vCPUs (AMD EPYC).", "The learned potential PET-OMat, screening and relaxations of candidate slabs, 5 runs (at most 128 atoms): from 88 s (1 face) to 10 min (12 faces) on 16 vCPUs (AMD EPYC), summing to 21 min.", "r²SCAN single point, 10 runs: from 20 s (8 atoms, 1,904 k-points) to 5.8 min (96 atoms, 49 k-points, cell with vacuum) on 16 vCPUs (AMD EPYC), summing to 12 min.", "r²SCAN single point, 9 runs: from 11 s (8 atoms, 126 k-points) to 50 s (32 atoms, 16 k-points, cell with vacuum) on 4 vCPUs (AMD EPYC), summing to 3.6 min.", "r²SCAN relaxation in a fixed cell, 5 runs (cell with vacuum): from 20 s (48 atoms, 9 k-points, 9 steps) to 36 s (48 atoms, 9 k-points, 8 steps) on 16 vCPUs (AMD EPYC), summing to 2.5 min.", "r²SCAN single point with band energies, 2 runs (48 atoms, cell with vacuum): 35 s (12 k-points, bands at 22 k-points) and 65 s (16 k-points, bands at 28 k-points) on 16 vCPUs (AMD EPYC).", "r²SCAN single point with band energies, 2 runs (8 atoms, bands at 1 k-point): 7 s (64 k-points) and 8 s (72 k-points) on 4 vCPUs (AMD EPYC).", "HSE06 single point with band energies (8 atoms, 72 k-points, bands at 2 k-points): 11 s on 16 vCPUs (AMD EPYC).", "HSE06 single point, 2 runs (32 atoms, cell with vacuum): 4.0 min (6 k-points) and 4.7 min (9 k-points) on 16 vCPUs (AMD EPYC).", "Together these used 12 vCPU-hours.", "These runs were for 5 cuts of its faces together."]}}